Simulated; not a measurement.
{"formula": "CsCuNpS3", "space_group": "Cmcm", "property": "electronic permittivity and Born charges", "method": {"name": "HSE06 perturbation theory, with the ions held, on the structure from r²SCAN+rVV10, in its magnetic order", "program": "dft", "known_error": "In our tests of HSE06 on 15 magnetic insulators, beside four in which it gave no value or didn't finish, the electronic permittivity was typically 6% from the measured one, and no crystal's mean error was much over 10%, except in two compounds of Eu, whose values were 20 and 51% too high."}, "notes": ["The indices and the reflectance, at normal incidence, hold well below the gap and above the vibrations, and the polarisability is by Clausius and Mossotti's relation. A single permittivity is a mean over directions, and the single index and the reflectance follow from the mean electronic permittivity. The principal indices are listed lowest first, and the birefringence is their spread.", "Tensors have x along a and y in the plane of a and b, and a Born tensor is that of the atom at its site's listed position, with a row for each direction of the field. An element's sites are numbered in the structure's order.", "The structure's stability wasn't tested in HSE06.", "The values leave out spin–orbit coupling.", "The remaining notes are on the crystal's structure and ground state.", "A partly filled 5f shell has several states in r²SCAN, and a calculation can end in one that is up to 0.1 eV per atom above the lowest, with another gap and another ranking of the magnetic orders.", "The ground state's moments on neptunium are the spins alone, without the orbital moments that spin–orbit coupling brings. The real moments on neptunium, and their order, may be quite different, or they may vanish.", "r²SCAN puts the filled 5f levels of neptunium too high and the empty ones too low, so the real gap may be much wider than r²SCAN's.", "r²SCAN+rVV10 can choose the wrong magnetic order, or give one to a crystal that really has none."], "caution": "Some of these results are doubtful; see the notes after them.", "structure": {"cell": {"a": 3.984, "b": 15.132, "c": 10.293}, "sites": [["Cs", "4c", 0, 0.2602, 0.25], ["Cu", "4c", 0, 0.5354, 0.25], ["Np", "4a", 0, 0, 0], ["S", "4c", 0, 0.9489, 0.25], ["S", "8f", 0, 0.3856, 0.5598]], "relaxed_in": "r²SCAN+rVV10", "starting_structure": "a measured one from the Crystallography Open Database"}, "values": {"electronic_permittivity": 5.47, "refractive_index": 2.34, "principal_refractive_indices": [1.992, 2.48, 2.507], "birefringence": 0.515, "reflectance_below_the_gap": 0.161, "electronic_polarisability_Å3_per_formula_unit": 22.2, "electronic_permittivity_tensor": [[6.15, 0, 0], [0, 3.97, 0], [0, 0, 6.28]], "born_charges_e": [{"site": "Cs", "mean": 1.46, "tensor": [[1.15, 0, 0], [0, 2.03, 0], [0, 0, 1.21]]}, {"site": "Cu", "mean": 0.2, "tensor": [[0.36, 0, 0], [0, 0.22, 0], [0, 0, 0.01]]}, {"site": "Np", "mean": 4.58, "tensor": [[5.93, 0, 0], [0, 1.8, 0.26], [0, 0.1, 6.0]]}, {"site": "S1", "mean": -2.15, "tensor": [[-1.27, 0, 0], [0, -0.91, 0], [0, 0, -4.26]]}, {"site": "S2", "mean": -2.05, "tensor": [[-3.09, 0, 0], [0, -1.57, 0.14], [0, 0.4, -1.48]]}]}, "ground_state": {"method": "r²SCAN+rVV10", "program": "dft", "energy_above_hull_meV_per_atom": 0, "magnetic_order": "ferromagnetic", "kind_of_order_is_decided_in_this_method": false}, "notes_on_the_results": {"notes": ["Where the gap without exact exchange is narrow or closed, as it is here, HSE06's electronic permittivity can be far off.", "The remaining notes are on the crystal's structure and ground state.", "The magnetic order is undecided, since the states that were compared may fill their orbitals differently."]}, "run_times": {"this_property": ["HSE06 single point (12 atoms, 48 k-points, spin-polarised): 11 min on 16 vCPUs (AMD EPYC).", "HSE06 DFPT permittivity and Born charges with their ground state (12 atoms, 48 k-points, spin-polarised): 48 min on 32 vCPUs (Intel Xeon).", "Together these used 29 vCPU-hours."]}}